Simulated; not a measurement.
{"formula": "Tl2Cu3PdF12", "space_group": "C2", "property": "relaxed structure and formation energy", "method": {"name": "r²SCAN", "program": "our DFT code", "known_error": "On oxides and halides in our tests, it missed measured formation enthalpies by 0.07 eV per atom and volumes by 1% on average. Its competing phases and elements may have used any of our builds. Put on one zero, their energies agreed within 0.13 meV per atom in nine of ten, but about one magnetic run in fifty ended in another state."}, "notes": ["A learned potential took the relaxation's first steps, and DFT finished it. No distortion of lower symmetry was looked for, except any that an order of spins or orbitals brings, so the crystal may be unstable against one.", "The values with spin–orbit coupling rest on a further run, with no atom moved and the spins started along c. All the others leave it out. In our tests on six compounds, our DFT code and VASP differed by 0.01 eV per atom on average in the coupling's effect on the formation energy.", "The hull is built from a list of measured and predicted phases of these elements, in the same method. Most of those were relaxed by a learned potential and then loosely by DFT, which in a few left the potential's cell as it was.", "In our tests the cohesive energies of 22 transition metals missed by 0.4 eV per atom on average, and a compound carries its elements' errors in proportion.", "Without spin–orbit coupling, which lowers free atoms of Tl, Pb, Bi and Po, the cohesive energy is too high.", "A label such as Cu1 counts that element's sites, in the structure's order.", "The crystal's structure is within 0.1 Å of space group C2/m.", "Our list of phases has no other structure of this formula, so none was compared.", "Its gap is called direct or indirect in the zone of the magnetic cell, which is twice as large as the crystal's primitive cell and folds its bands.", "r²SCAN can choose the wrong magnetic order, or give one to a crystal that really has none."], "caution": "Some of these results are doubtful; see the notes after them.", "structure": {"cell": {"a": 12.134, "b": 7.099, "c": 7.702, "beta": 122.04}, "sites": [["Tl", "4c", 0.1439, 0, 0.3113], ["Cu", "2a", 0, 0.5011, 0], ["Cu", "4c", 0.2496, 0.2526, 0.0004], ["Pd", "2b", 0, 0.5018, 0.5], ["F", "4c", 0.0717, 0.5019, 0.3279], ["F", "4c", 0.1228, 0.6949, 0.0625], ["F", "4c", 0.1236, 0.3054, 0.0689], ["F", "4c", 0.1271, 0.3114, 0.6657], ["F", "4c", 0.1268, 0.6923, 0.665], ["F", "4c", 0.1849, 0.002, 0.9557]], "relaxed_in": "r²SCAN", "before_relaxation": {"source": "a calculated one from the Alexandria database", "space_group": "R-3m", "cell": {"a": 7.101, "c": 19.765}, "sites": [["Tl", "6c", 0, 0, 0.3908], ["Cu", "9d", 0.5, 0, 0.5], ["Pd", "3a", 0, 0, 0], ["F", "18h", 0.133, 0.867, 0.9442], ["F", "18h", 0.1341, 0.8659, 0.1885]]}}, "values": {"formation_energy_eV_per_atom": -1.809, "energy_above_hull_meV_per_atom": 22, "cohesive_energy_eV_per_atom": 3.5, "band_gap_eV": 1.16, "gap_is_direct": true, "least_direct_gap_eV": 1.16, "density_g_per_cm3": 5.51, "volume_Å3_per_atom": 15.62, "magnetic_order": "antiferromagnetic", "kind_of_order_is_decided_in_this_method": false, "net_moment_μB_per_formula_unit": 0.0, "formation_energy_with_spin_orbit_eV_per_atom": -1.787, "band_gap_with_spin_orbit_eV": 1.15, "dimensions_of_bonding": 3, "is_polar": false, "nearest_neighbours_Å": {"Cu–F": 1.89, "Pd–F": 1.93, "Tl–F": 2.79}, "neighbours": {"Tl": "6 F at 2.79 to 3.08 Å [1 more F at 3.38 Å]", "Cu1 and Cu2": "6 F (4 at 1.89 to 1.90 and 2 at 2.19 to 2.23 Å) [CuF₆ octahedron, uneven bonds, angles 82 to 98°]", "Pd": "6 F (4 at 1.93 and 2 at 1.94 Å) [PdF₆ octahedron]", "F1, F4 and F5": "1 Pd at 1.93 to 1.94 Å, 1 Cu at 2.19 to 2.23 Å (Pd–F–Cu 135 to 138°) and 1 Tl at 3.00 to 3.08 Å", "F2, F3 and F6": "2 Cu at 1.89 to 1.90 Å (134 to 138° apart) and 1 Tl at 2.79 to 3.03 Å"}, "shortest_distances_of_other_pairs_Å": {"Cu–Cu": 3.5, "Tl–Cu": 3.72, "Tl–Pd": 3.76, "Cu–Pd": 3.84}, "lowest_mixture_of_other_formulas": [{"formula": "CuF2", "space_group": "P2_1/c", "share_of_atoms": 0.5, "formation_energy_eV_per_atom": -1.833, "structure_is_from": "the Materials Project"}, {"formula": "Tl2F5", "space_group": "P6_3mc", "share_of_atoms": 0.259, "formation_energy_eV_per_atom": -2.025, "structure_is_by_analogy": true}, {"formula": "TlPdF3", "space_group": "Pm-3m", "share_of_atoms": 0.185, "formation_energy_eV_per_atom": -1.678, "structure_is_from": "the Materials Project"}, {"formula": "PdF2", "space_group": "Pa-3", "share_of_atoms": 0.056, "formation_energy_eV_per_atom": -1.412, "structure_is_from": "the Materials Project"}], "energy_above_that_mixture_meV_per_atom": 22}, "notes_on_the_results": {"notes": ["The crystal's relaxation began in space group R-3m with 18 atoms in the primitive cell, and didn't keep that symmetry.", "Through its 6 F, Tl shares faces with 2 Cu and 1 Pd, and corners with 3 Cu. Through its 6 F, Cu1 shares corners with 6 Tl, 4 Cu (Cu–F–Cu 134 to 137°) and 2 Pd. Through its 6 F, Cu2 shares faces with 2 Tl, and corners with 4 Cu (Cu–F–Cu 134 to 138°) and 2 Pd. Through its 6 F, Pd shares faces with 2 Tl, and corners with 6 Cu.", "The formation energy is relative to hcp Tl, fcc Cu, fcc Pd (ferromagnetic in r²SCAN, unlike the real metal; the moments lower that metal by about 10 meV per Pd atom) and F₂ molecules.", "The PdF₂ in the mixture lies 2 meV per atom below its usual form, which is in space group P4_2/mnm (COD 2310524).", "The magnetic order is undecided, since the lowest states are too close to rank with confidence.", "Without a U, the gap in r²SCAN of a compound with moments on an open d shell can be several times too narrow."]}, "run_times": {"relaxation_and_ground_state": ["The learned potential PET-MAD, first guess at the structure, which DFT may not use (18 atoms): 13 s on 4 vCPUs (AMD EPYC).", "Our DFT code, r²SCAN single point, 5 runs (18 atoms): from 6 s (50 k-points, light settings) to 23 s (50 k-points, spin-polarised) on 4 vCPUs (Intel Xeon), summing to 65 s.", "Our DFT code, r²SCAN single point, 8 runs (36 atoms, spin-polarised, light settings): from 9 s (25 k-points) to 37 s (32 k-points) on 16 vCPUs (Intel Xeon), summing to 3.0 min.", "Our DFT code, r²SCAN relaxation, 5 runs (spin-polarised): from 18 s (18 atoms, 50 k-points, 9 steps) to 89 s (36 atoms, 18 k-points, 12 steps) on 16 vCPUs, summing to 3.2 min.", "Our DFT code, r²SCAN single point with band energies, 3 runs (36 atoms, spin-polarised): from 23 s (12 k-points, bands at 12 k-points) to 2.6 min (72 k-points, bands at 57 k-points) on 16 vCPUs (Intel Xeon), summing to 5.1 min.", "Our DFT code, r²SCAN+SOC single point with band energies (36 atoms, 12 k-points, bands at 12 k-points): 1.9 min on 16 vCPUs (Intel Xeon).", "Together these used 3.6 vCPU-hours."]}}